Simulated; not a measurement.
{"formula": "Al0.733Ru0.267As", "space_group": "F-43m", "property": "random alloy", "of": {"alloy": "Al1-xRuxAs", "x": 0.267}, "method": {"name": "r²SCAN on a special quasirandom cell of 60 atoms, at 0 K and without the entropy of mixing", "program": "The DFT code, and icet 4.0 for the arrangement", "known_error": "We have no test on such alloys, and in our tests on eight alloys of two metals, the mixing energy missed the measured or fitted one by 17 meV per atom on average, and by 48 in Cu–Au."}, "notes": ["In our tests on metals, r²SCAN made strong magnets' moments 14% too large on average, and gave moments to many that have no magnetic order, which can also shift a mixing energy.", "Without a U, r²SCAN's gap in a compound with moments on an open d shell can be several times too narrow, or missing.", "Spin–orbit coupling is left out, though it is strong on Ru, and can change or remove the moments, and with them the order and any gap.", "The distances are means over each shared site's 4 nearest atoms.", "The formation energy is relative to hcp Ru, fcc Al and black As (not its usual form)."], "caution": "Some of these results are doubtful; see the notes after them.", "values": {"mixing_energy_meV_per_atom": 134.1, "interaction_parameter_eV_per_shared_site": 1.371, "formation_energy_eV_per_atom": -0.31, "net_spin_moment_μB_per_atom": 0.01, "mean_sizes_of_spin_moments_in_atomic_spheres_μB": {"Ru": 0.07}, "density_g_per_cm3": 4.53, "volume_Å3_per_atom": 22.31, "volume_above_vegards_law_percent": 1.0, "mean_nearest_neighbour_distances_Å": {"Al–As": 2.46, "Ru–As": 2.38}}, "structure": {"cell": {"a": 5.63}, "sites": [[{"Al": 0.733, "Ru": 0.267}, "4a", 0, 0, 0], ["As", "4c", 0.25, 0.25, 0.25]], "relaxed_in": "r²SCAN", "starting_structure": "one between the relaxed AlAs and RuAs, both begun in the structure of AlAs, which is a measured one from the Crystallography Open Database"}, "ground_state": {"method": "r²SCAN", "program": "dft", "energy_above_hull_meV_per_atom": 280}, "notes_on_the_results": {"notes": ["The cell has no gap in r²SCAN, so HSE06 wasn't run.", "Among measured and predicted phases the hull is of AlAs (F-43m), RuAs2 (Pnnm) and Ru2Al3 (I4/mmm), and lies 146 meV per atom below the end members in this structure, from which the mixing energy is taken.", "The mixing energy takes the end members on the cell's own k-points, and would be 134.1 meV per atom with them on their usual meshes. In our tests on small cells of metals, the k-points left errors of up to 4 meV per atom in the mixing energy.", "Neither end member was found to have moments, and the cell was started with parallel spins on Ru. Another cell, which was started without spin, gave a mixing energy of 134.4 meV per atom, at x = 0.267. No other start was tried, so a lower state may exist.", "The structure is the supercell's average, in AlAs's symmetry, and the atoms lie up to 0.22 Å from its sites. A learned potential took the relaxation's first steps, and DFT finished it."]}, "run_times": {"this_property": ["r²SCAN single point, 2 runs (2 atoms): 5 s (6×6×6 k-mesh, spin-polarised) and 5 s (9×9×9 k-mesh) on 4 vCPUs (Intel Xeon).", "r²SCAN relaxation (2 atoms, 6×6×6 k-mesh, 4 steps): 3 s on 4 vCPUs (Intel Xeon).", "r²SCAN single point with band energies, 4 runs (2 atoms, 6×6×6 k-mesh): from 3 s (bands at 12 k-points) to 4 s (bands at 11 k-points) on 4 vCPUs (Intel Xeon), summing to 15 s.", "The learned potential PET-MAD, first guess at the structure, which DFT may not use (2 atoms): 15 s on 4 vCPUs (AMD EPYC).", "r²SCAN single point, 11 runs: from 5 s (2 atoms, 6×6×6 k-mesh, spin-polarised) to 26 s (2 atoms, 2,880 k-points) on 4 vCPUs (AMD EPYC), summing to 1.9 min.", "r²SCAN single point, 2 runs (60 atoms, 96 k-points): 3.8 min and 11 min (spin-polarised) on 16 vCPUs (AMD EPYC).", "r²SCAN relaxation, 5 runs (2 atoms): from 5 s (1,024 k-points, 2 steps) to 13 s (17×17×17 k-mesh, 4 steps) on 4 vCPUs (AMD EPYC), summing to 49 s.", "r²SCAN relaxation, 2 runs (60 atoms, 36 k-points, 6 steps): 3.2 min and 9.0 min (spin-polarised) on 16 vCPUs (AMD EPYC).", "r²SCAN single point with band energies (2 atoms, 10×10×10 k-mesh, bands at 177 k-points): 6 s on 4 vCPUs (AMD EPYC).", "The learned potential PET-OMat, relaxations of the shaken end members, with the choice of their supercell (60 atoms): 4.0 min on 4 vCPUs (AMD EPYC).", "icet and the learned potential PET-OMat, search for a special quasirandom structure, and its relaxation to start DFT from (60 atoms): 63 s on 4 vCPUs (AMD EPYC).", "Together these used 7.8 vCPU-hours.", "Its runs, timed or not, include those on its pure end members."]}}